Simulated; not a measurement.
{"formula": "InAlAs2", "space_group": "I-42d", "property": "point defect", "of": {"defect": "Fe on In's site"}, "method": {"name": "HSE06 supercell at one k-point, with the atoms held where r²SCAN+rVV10 left them after a search in PBEsol, and corrected for its size", "program": "VASP 6.6.1, with our DFT code for the band gap and the permittivities, and pydefect 0.10.1 for the correction", "known_error": "Twelve levels of V to Ni in five semiconductors, none an oxide or halide, lay 0.2 eV too near the valence band on average and up to 0.75."}, "notes": ["Charges from +3 to −3 were calculated, in a supercell of 48 atoms whose images lie 11.0 Å apart. There, at one mean-value k-point, away from Γ, VASP relaxed 33 defect structures with PBEsol, and then, with r²SCAN+rVV10, the best at each charge that the defect held. A relaxation stops, often at its first step in the second functional, once it is predicted to gain under 4 meV more in the first or 8 meV in the second, and that gain is counted. One that runs out of steps may have up to 50 meV left. The size correction (after Kumagai and Oba) uses a static permittivity of 12.2 to 12.3 by axis.", "Where Fe has a partly filled d or f shell, its levels are less sure, since its structures and spins are r²SCAN's, and a hybrid too can misplace such a shell.", "Only the nearest neighbours are listed, so longer bonds may be left out.", "The remaining notes are on the crystal's structure and ground state.", "The gap in r²SCAN+rVV10 is typically 20 to 30% too narrow, by our tests."], "structure": {"cell": {"a": 5.871, "c": 11.689}, "sites": [["In", "4a", 0, 0, 0], ["Al", "4b", 0, 0, 0.5], ["As", "8d", 0.2761, 0.25, 0.125]], "relaxed_in": "r²SCAN+rVV10", "starting_structure": "a calculated one from the Alexandria database"}, "values": {"host_band_gap_eV": 1.64, "stable_charges": [0, -1], "transition_levels": [{"charges": "0/-1", "above_valence_band_eV": 0.59, "below_conduction_band_eV": 1.05}]}, "ground_state": {"method": "r²SCAN+rVV10", "program": "our DFT code", "energy_above_hull_meV_per_atom": 0, "magnetic_order": "none"}, "notes_on_the_results": {"notes": ["VASP then ran HSE06 on three of the defect's structures and on the perfect cell, with the atoms held. Those are the states that were stable in r²SCAN or might become so, and the hybrid hasn't tested any other charge. The valence-band top is the perfect cell's highest level, moved by r²SCAN's step from its k-point to the true top, and the gap of 1.6 eV is HSE06's by our DFT code.", "As the Fermi level rises through the gap, the defect's charge goes from 0 to −1. (0/−1) lies 0.59 eV above the valence-band top and 1.05 eV below the conduction-band bottom. No positive state was found to be stable in the gap.", "Counting from the valence-band top, the study from r²SCAN+rVV10's energies, in the same gap, has (0/−1) at 0.93 eV.", "At a charge of −1, with four unpaired electrons and 96% of the atoms' spin on one Fe, it has 4 As at 2.45 Å, where In had 4 As at 2.63 Å. At a charge of 0, with five unpaired electrons and 88% of the atoms' spin on one Fe, it has 4 As at 2.45 Å, where In had 4 As at 2.63 Å.", "The remaining notes are on the crystal's structure and ground state.", "An estimate puts this formula's other structure higher. It rests on a stored DFT result in our DFT code's r²SCAN, shifted by a fit to the scale of our DFT code's r²SCAN+rVV10. Only the shift depends on a structure that a learned potential relaxed."]}, "run_times": {"this_property": ["Our DFT code, r²SCAN single point, 2 runs (8 atoms): 7 s (75 k-points) and 9 s (200 k-points) on 4 vCPUs (AMD EPYC).", "Our DFT code, r²SCAN single point with band energies, 3 runs (8 atoms): from 5 s (5×5×5 k-mesh, bands at 4 k-points) to 12 s (75 k-points, bands at 49 k-points) on 4 vCPUs (AMD EPYC), summing to 26 s.", "Our DFT code, HSE06 single point with band energies (8 atoms, 75 k-points, bands at 3 k-points): 39 s on 16 vCPUs (AMD EPYC).", "Our DFT code, r²SCAN DFPT Γ-point phonons, permittivity and Born charges with their ground state (8 atoms, 147 k-points, 8×8×8 k-mesh for the density and further k-points of its own for the field's response): 49 s on 16 vCPUs (AMD EPYC).", "pydefect, finite-size charge corrections, 40 runs: 1 to 3 s each on 4 vCPUs, summing to 82 s.", "Its runs, timed or not, include those on the perfect crystal, and the semilocal search for the defect's structures."]}}